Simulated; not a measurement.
{"formula": "NaCaSiO3(OH)", "space_group": "P2_1", "property": "point defect", "of": {"defect": "N on O's site", "site": ["O", "2a", 0.2885, 0.6928, 0.2884]}, "method": {"name": "r²SCAN supercell at one k-point, searched from several starting structures in PBEsol, relaxed in VASP, given its energies by single points in our DFT code, corrected for its size, and set against HSE06's band edges", "program": "VASP 6.6.1 for the supercells' structures, with our DFT code for their energies, our DFT code for the band edges and the permittivity, our DFT code for the search for higher spins, and pydefect 0.10.1 for the correction", "known_error": "Twenty-four acceptors' levels were 0.26 eV from measured ones on average, and mostly too deep; formation energies were 0.5 eV off for Schottky and Frenkel pairs, nearly all in halides, and a like calculation of neutral oxygen vacancies was 0.8 eV off. All those tests but the oxygen vacancies' had VASP's energies for the supercells, and not our DFT code's. For those energies the cells weren't relaxed again in our DFT code, which would usually change the energies only slightly. A capture's relaxation and emission peak are more sensitive to that."}, "notes": ["H₂, N₂ and O₂ are taken as no richer than at 1000 K and 1 bar, and all else is at 0 K.", "The remaining notes are on the crystal's structure and ground state.", "The gap in r²SCAN is typically 20 to 30% too narrow, by our tests."], "structure": {"cell": {"a": 5.4, "b": 7.033, "c": 5.453, "beta": 116.46}, "sites": [["Na", "2a", 0.1376, 0, 0.2572], ["Ca", "2a", 0.504, 0.2516, -0.007], ["H", "2a", 0.4603, 0.268, 0.4639], ["Si", "2a", 0.1566, 0.5116, 0.3737], ["O", "2a", 0.1755, 0.0024, 0.802], ["O", "2a", 0.2651, 0.5047, 0.7032], ["O", "2a", 0.2885, 0.6928, 0.2884], ["O", "2a", 0.2888, 0.315, 0.2948]], "relaxed_in": "r²SCAN", "starting_structure": "a measured one from the Crystallography Open Database"}, "values": {"host_band_gap_eV": 6.29, "stable_charges": null, "transition_levels": [{"charges": "+3/+2", "above_valence_band_eV": null, "below_conduction_band_eV": null}, {"charges": "+2/+1", "above_valence_band_eV": null, "below_conduction_band_eV": null}, {"charges": "+1/0", "above_valence_band_eV": 2.15, "below_conduction_band_eV": 4.14}, {"charges": "0/-1", "above_valence_band_eV": 2.26, "below_conduction_band_eV": 4.03}], "formation_energy_with_fermi_level_at_valence_band_top_eV": {"+3": null, "+2": null, "+1": null, "0": 4.23, "-1": 6.49}, "formation_energy_with_fermi_level_in_mid_gap_eV": 3.34, "growth_for_these_energies": {"favours_the_defect": "most", "chemical_potentials_from_elements_at_0_K_eV": {"N": -1.03, "O": -2.0}, "in_equilibrium_with": ["H₂ gas at 1000 K and 1 bar", "N₂ gas at 1000 K and 1 bar", "solid Na₂SiO₃ from the Materials Project", "solid Ca₂SiO₄ from the Materials Project"]}, "unpaired_electrons": {"+3": null, "+2": null, "+1": null, "0": 1, "-1": 0}, "capture_of_a_carrier": {"charge_before": 0, "captures": "electron", "zero_phonon_line_eV": 4.03, "relaxation_energy_eV": 1.57, "mean_phonon_energy_meV": 103, "huang_rhys_factor": 15.3, "classical_barrier_to_nonradiative_capture_eV": 0.96, "emission_peak_if_radiative_eV": 2.46, "emission_width_at_300_K_eV": 0.97}}, "ground_state": {"method": "r²SCAN", "program": "our DFT code", "energy_above_hull_meV_per_atom": 0, "magnetic_order": "none"}, "notes_on_the_results": {"notes": ["Charges from +3 to −1 were calculated, in a supercell of 96 atoms whose images lie 9.8 Å apart. There, at one mean-value k-point, away from Γ, VASP relaxed 18 defect structures with PBEsol, and then, with r²SCAN, the best at each charge that the defect held. A relaxation stops, often at its first step in the second functional, once it is predicted to gain under 4 meV more in the first or 8 meV in the second, and that gain is counted. One that runs out of steps may have up to 50 meV left. The size correction (after Kumagai and Oba) uses a static permittivity of 6.8 to 12.1 by axis. Of three sites it is on the one that is lowest at a charge of −1, by 0.03 and 0.92 eV in PBEsol. Its other charges were started only there, and on another site its levels may differ. Of the four sites that O has, only three were calculated.", "Aligned by the mean electrostatic potential, HSE06's valence-band top lies 0.78 eV below r²SCAN's, and its conduction-band bottom 0.26 eV above r²SCAN's, whose gap is 5.25 eV with the supercell's settings. Unless it is said below, a deep level stays put while those edges move, so its depth changes by that edge's shift.", "The formation energies and levels are from single points in our DFT code with r²SCAN, at the same k-point, on the structures that VASP relaxed: the perfect cell's and the defect's at charges of +3, +2, +1, 0 and −1. The elements' energies are our DFT code's too, as the chemical potentials are. The structures, the spins, the orbitals that decide which states count and the relaxation that follows a capture are VASP's. So are r²SCAN's own gap and band edges above, and the energy by which the perfect crystal traps a carrier, which therefore compares only roughly with the energies here.", "At a charge of −1, it has 1 H at 1.03 Å, 1 Si at 1.67 Å, 1 Ca at 2.34 Å and 1 Na at 2.35 Å, where O had 1 H at 1.52 Å, 1 Si at 1.63 Å, 1 Na at 2.29 Å and 1 Ca at 2.31 Å. At a charge of 0, with one unpaired electron and 77% of the atoms' spin on one N, it has 1 H at 1.07 Å, 1 Si at 1.76 Å, 1 Ca at 2.45 Å and 1 Na at 2.48 Å, where O had 1 H at 1.52 Å, 1 Si at 1.63 Å, 1 Na at 2.29 Å and 1 Ca at 2.31 Å. At a charge of +1, it has 1 H at 1.03 Å, where O had 1 H at 1.52 Å, 1 Si at 1.63 Å, 1 Na at 2.29 Å and 1 Ca at 2.31 Å (of which 1 Na is now 2.54 Å away, 1 Ca is now 2.67 Å away and 1 Si is now 1.87 Å away), and lies 0.7 Å off the site, and one H atom has moved 1.6 Å off its site. At a charge of +2, with one unpaired electron and 64% of the atoms' spin on one N, it has 1 O at 1.41 Å and 1 Na at 2.46 Å, where O had 1 H at 1.52 Å, 1 Si at 1.63 Å, 1 Na at 2.29 Å and 1 Ca at 2.31 Å (of which 1 Ca is now 2.77 Å away, 1 H is now 1.98 Å away and 1 Si is now 1.88 Å away), and lies 0.8 Å off the site, and one H atom has moved 2.3 Å off its site. At a charge of +3, with two unpaired electrons and 89% of the atoms' spin on one N and one O, it has 1 O at 1.27 Å, where O had 1 H at 1.52 Å, 1 Si at 1.63 Å, 1 Na at 2.29 Å and 1 Ca at 2.31 Å (of which 1 Na is now 2.67 Å away, 1 Ca is now 2.78 Å away, 1 H is now 2.57 Å away and 1 Si is now 2.04 Å away), and lies 0.6 Å off the site, and one H atom has moved 2.5 Å away from the defect's site.", "Where a closed shell's last filled and first empty orbitals lay close in energy and were at least partly localised, our DFT code relaxed it in r²SCAN both without spin and as a triplet. For the charge of +3, where they lay 0.77 eV apart, the triplet was then relaxed in VASP too, and there it lies 0.63 eV lower than the closed shell, and so takes its place. No state with opposed spins and no net moment was sought.", "At a charge of 0 the defect can capture an electron from the conduction-band bottom, which frees 4.03 eV. The atoms then move, by 2.5 amu^½ Å in mass-weighted distance, and give 1.57 eV to phonons, so the emission peaks at 2.46 eV. Of that relaxation, 0.52 eV is the correction for the cell's size, mostly for the ions' polarisation beyond it. The motion and its forces are only those within the cell. By the forces that set off that motion, the phonons' mean energy is 103 meV, and so the Huang–Rhys factor is 15. That makes the band 0.95 eV wide at half its height in the cold, and 0.97 eV at 300 K. The two states' parabolas cross 0.96 eV up, which is the classical barrier to capture without light. Any error in HSE06's gap passes into these energies. Stiff modes rule the phonons' mean energy, so the Huang–Rhys factor is a lower bound. In our tests in GaN, this method's emission peaks were 0.15 to 0.9 eV too low.", "The size correction reaches 1.8 eV, so the energy at a charge of +3 is less sure. By this method, the last hole at a charge of +3 and +2 is bound hardly more deeply, if at all, than one that traps itself in the perfect crystal, which gains 1.17 eV with its self-interaction avoided. So it may belong or pass to the host, and those charges may not be stable. The charge 0 is stable by only 0.05 eV, which is within this method's error, so it may not be stable at all. Each charge's spin was chosen at a k-point that splits degenerate levels, and in PBEsol unless another came close there or a triplet was run as above, so a higher one may be the true one. Only the nearest neighbours are listed, so longer bonds may be left out. HSE06 often makes so wide a gap too narrow, by a few tenths of an eV or, in the widest, by over 2 eV, so levels may lie further from one edge or both than is given, and one just inside the true gap may be missed. The edges' error also passes into the formation energies of charged states, and of those with a shallow or localised carrier.", "At one or more charges, the potentials at the distant atoms, on which the correction for the supercell's size is aligned, disagree among themselves. So that correction is unusually uncertain there, and the values that it's likeliest to spoil aren't given.", "With two or more holes, this defect may have a lower structure than the search found, since the atoms around it can then bond or move in more ways than were tried. So the values that this is likeliest to change aren't given, and the others are for the structures that were found."]}, "run_times": {"this_property": ["Our DFT code, r²SCAN single point (16 atoms, 48 k-points): 11 s on 4 vCPUs (Intel Xeon Platinum 8488C).", "Our DFT code, HSE06 single point with band energies (16 atoms, 32 k-points, bands at 1 k-point): 38 s on 16 vCPUs (AMD EPYC).", "Our DFT code, r²SCAN single point with band energies (16 atoms, 96 k-points, bands at 4 k-points): 22 s on 4 vCPUs (AMD EPYC).", "Our DFT code, r²SCAN DFPT Γ-point phonons, permittivity and Born charges with their ground state (16 atoms, 48 k-points, further k-points of its own for the field's response): 29 s on 16 vCPUs (AMD EPYC).", "pydefect, finite-size charge corrections, 23 runs: 2 to 4 s each on 4 vCPUs (AMD EPYC), summing to 53 s.", "Our DFT code, r²SCAN relaxation of a supercell's atoms, to compare its spins, 2 runs (96 atoms, 1 k-point): 6.9 min (10 steps) and 13 min (spin-polarised, 17 steps) on 4 vCPUs (Intel Xeon).", "Our DFT code, r²SCAN single point, 6 runs (96 atoms, 1 k-point): from 20 s (charged cell) to 57 s (spin-polarised, charged cell) on 4 vCPUs (Intel Xeon), summing to 4.3 min.", "Its runs, timed or not, include those on the perfect crystal, and any on an element, but not those behind its hull of competing phases."]}}